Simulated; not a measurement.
{"formula": "Li4Ga3Si3O12Br", "space_group": "P-43n", "property": "second-order optical susceptibility", "method": {"name": "r²SCAN perturbation theory to third order, for the electrons at low frequency with the ions held", "program": "The DFT code, with our own scripts for the figures over directions", "known_error": "In our tests on 17 crystals with gaps over 1.5 eV in r²SCAN, a main entry was typically 15% from the one measured with infrared light and at worst 3 times it, in NaNO₂, and small entries were far rougher."}, "notes": ["The response has local fields but no excitons, and keeps r²SCAN's own gap, which is about 4.8 eV on its k-mesh, though a mesh can miss the band edges.", "d is half of χ⁽²⁾, in Voigt's notation with x, y and z along a, b and c. Symmetry, and Kleinman's at low frequency, gives the entries that aren't listed, and all change sign in the inverted crystal.", "A powder's d is Kurtz and Perry's root mean square over orientations, which ignores phase matching. The largest d is a size, without its sign.", "Miller's ratio is the powder's d over the cube of the mean linear susceptibility.", "A direction in square brackets is a lattice vector's.", "The remaining notes are on the crystal's structure and ground state.", "The gap in r²SCAN is typically 20 to 30% too narrow, by our tests."], "values": {"powder_d_pm_per_V": 0.61, "largest_d_with_pump_and_harmonic_polarised_alike_pm_per_V": 0.84, "light_polarised_for_that_d": "along [111]", "d_pm_per_V": {"d14": 0.73}, "refractive_index": 1.603, "miller_ratio_pm_per_V": 0.159}, "structure": {"cell": {"a": 8.551}, "sites": [["Li", "8e", 0.1785, 0.1785, 0.1785], ["Ga", "6c", 0.25, 0.5, 0], ["Si", "6d", 0.25, 0, 0.5], ["O", "24i", 0.0967, 0.3725, 0.6464], ["Br", "2a", 0, 0, 0]], "relaxed_in": "r²SCAN", "starting_structure": "a calculated one from the Materials Project"}, "ground_state": {"method": "r²SCAN", "program": "dft", "energy_above_hull_meV_per_atom": 0, "magnetic_order": "none"}, "run_times": {"this_property": ["r²SCAN DFPT Raman tensors and χ⁽²⁾ with their ground state (46 atoms, 2×2×2 k-mesh, 3×3×3 k-mesh for the density and further k-points of its own for the field's response): 72 s on 16 vCPUs (AMD EPYC)."]}}